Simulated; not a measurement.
{"formula": "SrAs2", "space_group": "P2_1/c", "property": "refractive index and optical absorption", "method": {"name": "r²SCAN+rVV10 by independent particles, moved to HSE06's gap, without excitons, local fields, phonons or spin–orbit coupling", "program": "dft", "known_error": "In our tests on 54 crystals with direct gaps over 1.2 eV, it missed the refractive index measured below the gap by 3% on average, while Abbe numbers were about a quarter too high, and absorption near the edge was often only half the measured."}, "notes": ["The onsets share the error of HSE06's gap. In our tests on 150 semiconductors to which it gave 1 to 4 eV, HSE06 missed the measured gap by 0.3 eV on average, and was up to about 1 eV too narrow in ionic ones.", "Coordinates of k are in the reciprocal axes of the conventional cell."], "caution": "The crystal's structure or ground state is in some doubt; see the notes after the results.", "values": {"refractive_index_at_long_wavelengths": 3.18, "electronic_permittivity": 10.1, "refractive_index_at_589_nm": 3.71, "refractive_index_at_589_nm_by_polarisation": {"at 53° from a": 3.31, "along b": 3.85, "at 15° from c": 3.94}, "birefringence_at_long_wavelengths": 0.515, "birefringence_at_589_nm": 0.635, "abbe_number": null, "onset_of_direct_absorption_at_1_per_μm_eV": 1.46, "onset_above_band_gap_eV": 0.38, "onset_of_direct_absorption_at_10_per_μm_eV": 1.82, "direct_absorption_at_589_nm_per_μm": 15, "efficiency_of_an_ideal_solar_cell_0.5_μm_thick_by_direct_absorption_percent": 21.8}, "structure": {"cell": {"a": 6.44, "b": 12.361, "c": 7.833, "beta": 128.28}, "sites": [["Sr", "2a", 0, 0, 0], ["Sr", "4e", 0.3022, 0.1738, 0.6042], ["As", "4e", 0.1348, 0.6903, 0.8143], ["As", "4e", 0.2932, 0.625, 0.3669], ["As", "4e", 0.4383, 0.5894, 0.145]], "relaxed_in": "r²SCAN+rVV10", "starting_structure": "a guess, made by putting other elements into another crystal's structure, and relaxing or resizing it with learned potentials"}, "ground_state": {"method": "r²SCAN+rVV10", "program": "dft", "energy_above_hull_meV_per_atom": 31, "magnetic_order": "none"}, "notes_on_the_results": {"notes": ["Every transition is moved up by 0.36 eV, which makes the least direct gap 1.40 eV, as in HSE06. The band gap in HSE06 is 1.08 eV, and without phonons nothing is absorbed between the two.", "The transition across r²SCAN+rVV10's least direct gap, at a point near k = (0.53, 0, −0.12), is weak: its Kane energy 2|p|²/m is 0.24 eV, as a mean over polarisations. The first transition at that point whose mean Kane energy is 1 eV or more lies 1.06 eV higher.", "Some polarisation reaches 1 per μm at 1.41 eV, and at 1.66 eV all of them do, a spread of 0.25 eV. The first polarisation lies along b and the last at 26° from a, 90° apart.", "Up to 8 eV, the mean ε₂, smoothed by 0.1 eV, has peaks of 12 at 3.7 eV and 12 at 4.6 eV.", "Light of 589 nm lies above the direct gap, so the index there is the real part of a complex one, which we haven't tested and which can change fast with the wavelength. The mean index doesn't rise from 656 nm to 486, where it is 3.88 and 3.68, so it has no Abbe number.", "Sunlight (AM1.5G) offers 44.6 mA/cm² above the band gap of 1.08 eV, of which a film 500 nm thick on a mirror, with no reflection at its front, absorbs 30.5 by direct transitions. With only the radiative loss of a perfect absorber with that gap, a film's efficiency would be 21.8%. With so indirect a gap a real film also absorbs with a phonon's help, as silicon does, and could be far more efficient.", "The remaining notes are on the crystal's structure and ground state.", "Another structure of this formula, one built by analogy with a form of SrSb₂, in space group P2_1/m, lies 5 meV per atom below the crystal.", "At its size, the gap in r²SCAN+rVV10 is typically 20 to 40% too narrow, by our tests, and can be under half the real one."]}, "run_times": {"this_property": ["HSE06 single point with band energies (18 atoms, 40 k-points, bands at 8 k-points): 27 s on 32 vCPUs (AMD EPYC).", "r²SCAN+rVV10 single point with independent-particle optics (18 atoms, 72 k-points, 238 bands, k·p interpolation between the k-points): 68 s on 16 vCPUs (AMD EPYC).", "r²SCAN+rVV10 single point with independent-particle optics (18 atoms, 72 k-points, 1 k-point for the optics, 58 empty bands): 25 s on 16 vCPUs (AMD EPYC).", "Together these used 39 vCPU-minutes."]}}